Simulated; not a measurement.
{"formula": "CaWO4", "space_group": "I4_1/a", "property": "surface energy and band edges", "of": {"face": "(1 0 1)", "termination": "O, with O at 1.24 Å, W at 1.56 Å and O at 2.30 Å beneath it as cut"}, "method": {"name": "r²SCAN on a slab, with HSE06 for the band edges that are marked so", "program": "dft", "known_error": "In our tests on ten faces, ionisation energies were on average 0.4 eV off in HSE06 and 0.8 in r²SCAN, and up to 1.1 and 1.7 too low (MgO), and seven faces' affinities 0.3 and 0.4 eV off on average, and up to 0.9 and 1.2; the surface energy is untested."}, "notes": ["The band edges are the crystal's own, and leave out the face's states in the gap.", "The cut isn't flat, but goes round some atoms.", "The cut breaks 18.3 Ca–O (2.44 to 2.47 Å) bonds per nm², for the two new faces together.", "The slab is bare and stoichiometric. A learned potential (PET-OMat) chose its cut and starting positions, from which r²SCAN relaxed it, with its middle held. A reconstruction may have been missed.", "The values leave out spin–orbit coupling.", "The remaining notes are on the crystal's structure and ground state.", "In a wide-gap oxide of Ti, V, Nb, Ta, Mo or W, the gap in r²SCAN is typically 0 to 15% below the measured edge of absorption, by our tests."], "values": {"surface_energy_J_per_m2": 0.87, "ionisation_energy_eV": 9.62, "electron_affinity_eV": 5.01, "ionisation_energy_hse06_eV": 10.43, "electron_affinity_hse06_eV": 4.72, "gap_at_face_eV": 3.79, "filled_surface_states_above_valence_top_eV": 0.81, "tensile_surface_stress_averaged_over_directions_N_per_m": 1.0, "outer_atoms_move_out_from_slab_middle_A": {"O": -0.1}}, "structure": {"origin_choice": 2, "cell": {"a": 5.243, "c": 11.342}, "sites": [["Ca", "4a", 0, 0.25, 0.125], ["W", "4b", 0, 0.25, 0.625], ["O", "16f", 0.1533, 0.0086, 0.711]], "relaxed_in": "r²SCAN", "starting_structure": "a measured one from the Crystallography Open Database", "slab": {"atoms": 60, "thickness_A": 23.8, "surface_cell": {"a": 5.24, "b": 6.78, "gamma": 112.8}}}, "ground_state": {"method": "r²SCAN", "program": "dft", "energy_above_hull_meV_per_atom": 0, "magnetic_order": "none"}, "notes_on_the_results": {"notes": ["Another cut of this face gives 0.7 J/m².", "The remaining notes are on the crystal's structure and ground state.", "An estimate puts this formula's other structure higher. It rests on a stored DFT result in the DFT code's r²SCAN+rVV10, shifted by a fit to the scale of the DFT code's r²SCAN. Only the shift depends on a structure that a learned potential relaxed."]}, "run_times": {"this_property": ["The learned potential PET-OMat, first guess at the structure, which DFT may not use (12 atoms): 8 s on 4 vCPUs (AMD EPYC).", "The learned potential PET-OMat, screening and relaxations of candidate slabs, 3 runs (at most 128 atoms): from 1.9 min (1 face) to 12 min (12 faces) on 16 vCPUs (AMD EPYC), summing to 17 min.", "r²SCAN relaxation in a fixed cell, 8 runs (cell with vacuum): from 13 s (24 atoms, 16 k-points, 6 steps) to 33 s (60 atoms, 12 k-points, 6 steps) on 16 vCPUs (AMD EPYC), summing to 2.8 min.", "r²SCAN single point, 7 runs: from 10 s (12 atoms, 80 k-points) to 22 s (36 atoms, 6 k-points, cell with vacuum) on 4 vCPUs (AMD EPYC), summing to 1.8 min.", "r²SCAN single point, 8 runs (cell with vacuum): from 12 s (36 atoms, 12 k-points) to 28 s (72 atoms, 9 k-points) on 16 vCPUs (AMD EPYC), summing to 2.3 min.", "r²SCAN single point with band energies, 4 runs (cell with vacuum): from 33 s (36 atoms, 16 k-points, bands at 38 k-points) to 52 s (72 atoms, 9 k-points, bands at 20 k-points) on 16 vCPUs (AMD EPYC), summing to 2.8 min.", "r²SCAN single point with band energies, 2 runs (12 atoms, bands at 1 k-point): 5 s (4×4×4 k-mesh) and 6 s (32 k-points) on 4 vCPUs (AMD EPYC).", "HSE06 single point with band energies (12 atoms, 32 k-points, bands at 1 k-point): 11 s on 16 vCPUs (AMD EPYC).", "HSE06 single point, 4 runs (cell with vacuum): from 1.9 min (24 atoms, 9 k-points) to 17 min (48 atoms, 4 k-points) on 16 vCPUs (AMD EPYC), summing to 26 min.", "Together these used 14 vCPU-hours.", "These runs were for 4 cuts of its faces together."]}}